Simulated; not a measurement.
{"formula": "Cs2MgTiS4", "space_group": "Fddd", "property": "effective masses", "method": {"name": "r²SCAN+rVV10 without spin–orbit coupling or phonons, as the bare bands' conductivity masses, averaged over each edge's carriers at 300 K", "program": "The DFT code and BoltzTraP2 26.3.1", "known_error": "In our tests against HSE06 with spin–orbit coupling, r²SCAN's mean masses were 8% off for the electrons of 12 semiconductors and 13% off for the holes of nine, which were mostly too light."}, "notes": ["A carrier's mass is the harmonic mean over directions.", "The distance to the next band is the least at one k-point, among the states within 0.1 eV of the edge.", "The remaining notes are on the crystal's structure and ground state.", "The gap in r²SCAN+rVV10 is typically 20 to 30% too narrow, by our tests."], "structure": {"origin_choice": 2, "cell": {"a": 5.964, "b": 13.817, "c": 24.51}, "sites": [["Cs", "16g", 0.125, 0.125, 0.3008], ["Mg", "8a", 0.125, 0.125, 0.125], ["Ti", "8b", 0.125, 0.125, 0.625], ["S", "32h", 0.1051, 0.2808, 0.8239]], "relaxed_in": "r²SCAN+rVV10", "starting_structure": "a calculated one from the Alexandria database"}, "values": {"electron_mass_mₑ": 2.4, "electron_masses_by_direction_mₑ": {"along a": 1.1, "along b": 3.6, "along c": 12}, "electron_density_of_states_mass_mₑ": 2.8, "effective_density_of_conduction_states_at_300_K_per_cm3": 1.2e+20, "conduction_bottom_at": "Γ", "distance_to_the_next_conduction_band_eV": 0.0, "hole_mass_mₑ": 2.3, "hole_masses_by_direction_mₑ": {"along a": 1.4, "along b": 1.9, "along c": 28}, "hole_density_of_states_mass_mₑ": 3.6, "effective_density_of_valence_states_at_300_K_per_cm3": 1.7e+20, "valence_top_at": "Γ", "distance_to_the_next_valence_band_eV": 0.0}, "ground_state": {"method": "r²SCAN+rVV10", "program": "dft", "energy_above_hull_meV_per_atom": 53, "magnetic_order": "none"}, "run_times": {"this_property": ["r²SCAN+rVV10 single point with band energies, 4 runs (16 atoms, 20 k-points): from 7 s (bands at 37 k-points) to 75 s (bands at 320 k-points) on 16 vCPUs, summing to 2.2 min.", "BoltzTraP2, band interpolation and Boltzmann transport (16 atoms, 9 bands, 130 irreducible k-points): 3 s on 4 vCPUs (AMD EPYC).", "Together these used 35 vCPU-minutes."]}}